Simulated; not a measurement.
{"formula": "Y4Nb2In3C3", "space_group": "C2/c", "property": "plasma frequency and Fermi velocity", "method": {"name": "r²SCAN", "program": "The DFT code and BoltzTraP2 26.3.1", "known_error": "In our tests on 28 metals, its plasma frequencies missed the measured ones by 13% in the median and were mostly too high, most of all in the magnets Fe and FeSn, at 1.7 and 2.6 times the measured."}, "notes": ["BoltzTraP2 interpolated the bands from 2566 irreducible k-points. The sums over the Fermi surface are at 300 K, without spin–orbit coupling. The plasma frequency is Drude's, unscreened. All electrons are taken to have one mean free path λ, which isn't calculated. Correlations that make electrons heavier are left out."], "values": {"plasma_frequency_eV": 2.37, "rms_fermi_velocity_1e5_m_per_s": 3.31, "resistivity_times_mean_free_path_1e-16_ohm_m2": 30.6, "lowest_plasma_frequency_eV": 1.3, "highest_plasma_frequency_eV": 2.79, "resistivity_times_mean_free_path_along_best_axis_1e-16_ohm_m2": 22.5, "resistivity_times_mean_free_path_along_worst_axis_1e-16_ohm_m2": 88.9}, "structure": {"cell": {"a": 10.422, "b": 6.048, "c": 15.54, "beta": 103.71}, "sites": [["Y", "8f", 0.1161, 0.0727, 0.0929], ["Y", "8f", 0.212, 0.09, 0.4071], ["Nb", "8f", 0.0642, 0.4115, 0.9302], ["In", "4e", 0, 0.8633, 0.25], ["In", "8f", 0.14, 0.443, 0.2463], ["C", "4c", 0.25, 0.25, 0], ["C", "8f", 0.0732, 0.2801, 0.4999]], "relaxed_in": "r²SCAN", "starting_structure": "a calculated one from the Open Quantum Materials Database"}, "ground_state": {"method": "r²SCAN", "program": "dft", "energy_above_hull_meV_per_atom": 66, "magnetic_order": "none"}, "notes_on_the_results": {"notes": ["The plasma frequency is 2.79 eV along a, 2.72 along b and 1.30 normal to the ab plane, with a root mean square of 2.37. On their own k-mesh, these sums have 0.39 states per eV and atom at the Fermi level.", "The resistivity times λ is 22.5 × 10⁻¹⁶ Ω m² along a, 23.6 along b and 88.9 normal to the ab plane, with a harmonic mean of 30.6."]}, "run_times": {"this_property": ["r²SCAN single point with band energies, 11 runs (24 atoms, 96 k-points): from 25 s (bands at 50 k-points) to 4.3 min (bands at 1,025 k-points) on 16 vCPUs, summing to 22 min.", "BoltzTraP2, band interpolation and Boltzmann transport, 5 runs (24 atoms, 8 bands): from 3 s (50 irreducible k-points) to 39 s (2,566 irreducible k-points) on 4 vCPUs (AMD EPYC), summing to 56 s.", "Together these used 6.0 vCPU-hours."]}}